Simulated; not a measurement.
{"formula": "Sr4CoMn2O9", "space_group": "P1", "property": "Bader charges", "method": {"name": "r²SCAN+U (U = 2.3 eV on Co and 1.7 eV on Mn), with Bader's analysis of the density", "program": "our DFT code", "known_error": "In our tests on over 100 crystals, our DFT code's and VASP's mean charges of an element differed by 0.01 e in the median, and by about 0.3 e at most, in perchlorates, where our DFT code's match a calculation with all the electrons."}, "notes": ["Sites are numbered by element in the order of the structure's list, and are given only where an element's atoms differ by 0.05 e or more.", "A Bader charge is not an oxidation state: in a salt it's usually smaller, and in an alloy it also counts how the atoms share the space.", "Our own script averages the atoms' charges, and gives any maximum of the density on a bond between two like atoms of a non-metal or metalloid to those atoms.", "The remaining notes are on the crystal's structure and ground state.", "In our tests on oxides, the gap in r²SCAN with a U missed measured ones by 0.5 eV on average, and was about as often too wide as too narrow.", "r²SCAN+U can choose the wrong magnetic order, or give one to a crystal that really has none.", "With a U, an order of the d orbitals can distort a crystal far more than it really does."], "caution": "The crystal's structure or ground state is in some doubt; see the notes after the results.", "structure": {"cell": {"a": 7.796, "b": 9.582, "c": 9.584, "alpha": 60.03, "beta": 89.94, "gamma": 89.97}, "sites": [["Sr", "1a", 0, 0, 0], ["Sr", "1a", 0.0004, 0.2844, 0.3549], ["Sr", "1a", 0.2467, 0.974, 0.3633], ["Sr", "1a", 0.249, 0.6487, 0.0162], ["Sr", "1a", 0.2498, 0.3028, 0.6912], ["Sr", "1a", 0.4962, 0.3105, 0.3807], ["Sr", "1a", 0.4962, 0.9505, 0.025], ["Sr", "1a", 0.4976, 0.6658, 0.6656], ["Sr", "1a", 0.7473, 0.3346, 0.691], ["Sr", "1a", 0.7482, 0.618, 0.0471], ["Sr", "1a", 0.7499, 0.974, 0.3326], ["Sr", "1a", 0.9992, 0.6418, 0.7141], ["Co", "1a", 0.5089, 0.3069, 0.0285], ["Co", "1a", 0.746, 0.9807, 0.6897], ["Co", "1a", 0.9878, 0.637, 0.3573], ["Mn", "1a", 0.0851, 0.9755, 0.6894], ["Mn", "1a", 0.1736, 0.3095, 0.0222], ["Mn", "1a", 0.323, 0.6429, 0.3564], ["Mn", "1a", 0.4114, 0.9748, 0.6903], ["Mn", "1a", 0.6531, 0.6427, 0.3564], ["Mn", "1a", 0.8435, 0.3089, 0.0227], ["O", "1a", 0.0064, 0.4562, 0.0392], ["O", "1a", 0.0066, 0.1459, 0.17], ["O", "1a", 0.0066, 0.3251, 0.8597], ["O", "1a", 0.1857, 0.4796, 0.371], ["O", "1a", 0.1861, 0.6582, 0.504], ["O", "1a", 0.1871, 0.7914, 0.1935], ["O", "1a", 0.2479, 0.9757, 0.8414], ["O", "1a", 0.249, 0.1273, 0.5382], ["O", "1a", 0.2487, 0.824, 0.6898], ["O", "1a", 0.3098, 0.472, 0.8739], ["O", "1a", 0.3105, 0.1615, 0.0072], ["O", "1a", 0.3108, 0.2952, 0.1854], ["O", "1a", 0.49, 0.4953, 0.5197], ["O", "1a", 0.4903, 0.6258, 0.2096], ["O", "1a", 0.4902, 0.8055, 0.3403], ["O", "1a", 0.548, 0.8111, 0.8464], ["O", "1a", 0.5497, 0.1315, 0.6984], ["O", "1a", 0.5508, 0.9821, 0.5276], ["O", "1a", 0.7047, 0.2932, 0.1903], ["O", "1a", 0.7057, 0.1579, 0.0067], ["O", "1a", 0.7056, 0.4753, 0.8719], ["O", "1a", 0.7909, 0.6586, 0.5073], ["O", "1a", 0.7914, 0.7935, 0.19], ["O", "1a", 0.7919, 0.4749, 0.3724], ["O", "1a", 0.9449, 0.1382, 0.6816], ["O", "1a", 0.946, 0.8205, 0.8515], ["O", "1a", 0.9489, 0.9676, 0.5335]], "relaxed_in": "r²SCAN+U (U = 2.3 eV on Co and 1.7 eV on Mn)", "starting_structure": "a calculated one from the Materials Project"}, "values": {"mean_charges_e": {"Sr": 1.61, "Co": 1.29, "Mn": 1.94, "O": -1.29}, "charges_of_unlike_sites_e": {"O1": -1.3, "O2": -1.3, "O3": -1.29, "O4": -1.28, "O5": -1.27, "O6": -1.28, "O7": -1.26, "O8": -1.26, "O9": -1.25, "O10": -1.27, "O11": -1.28, "O12": -1.28, "O13": -1.3, "O14": -1.3, "O15": -1.29, "O16": -1.31, "O17": -1.31, "O18": -1.31, "O19": -1.31, "O20": -1.3, "O21": -1.3, "O22": -1.3, "O23": -1.3, "O24": -1.31, "O25": -1.31, "O26": -1.31, "O27": -1.31}, "mean_basin_volumes_Å3": {"Sr": 16.0, "Co": 11.2, "Mn": 6.5, "O": 13.2}}, "ground_state": {"method": "r²SCAN+U", "program": "our DFT code", "energy_above_hull_meV_per_atom": 0, "magnetic_order": "ferrimagnetic", "kind_of_order_is_decided_in_this_method": false}, "notes_on_the_results": {"notes": ["The remaining notes are on the crystal's structure and ground state.", "The crystal's structure is within 0.1 Å of space group C2.", "The crystal's relaxation began in space group P321 with 48 atoms in the primitive cell, and didn't keep that symmetry.", "The magnetic order is undecided, since the lowest states are too close to rank with confidence."]}, "run_times": {"this_property": ["Our DFT code, r²SCAN+U single point with Bader charges (48 atoms, 64 k-points, spin-polarised): 5.1 min on 16 vCPUs (AMD EPYC)."]}}